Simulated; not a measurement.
{"series": "on α-cristobalite SiO₂(101) with 4.9 single silanols per nm²: first BCl₃ binds at O–H and loses Cl as HCl; then H₂O replaces the grafted group's Cl with OH, releasing HCl (twice); and in this step TiL₄ binds at the grafted group's O–H and loses L as HL", "what_changes": "the ligand L", "about": "These values are gathered from the members' own records, and the series may have further members that aren't given here. A pair of members is compared in the methods that have both. The methods disagree on it if two put it in opposite orders, each by more than any stated margin, and it's otherwise too close to tell if one is within that margin. Signs are counted likewise. A percentage is null where the mean size is within the margin. Agreement between methods doesn't show that they're right.", "quantities": [{"quantity": "the largest rise on the whole way from the reactants to the products, any desorption included, in eV", "methods_and_checks": [{"for": ["Cl"], "about": "Plane-wave PAW DFT on slabs in VASP 6.6.1, with no zero-point terms. A learned potential proposed the structures, r²SCAN+rVV10 converged them, and any other method is a single point on those. This sort of step missed our check against measurements. Against 4 measured apparent activation energies, of silanes with silica's OH and of water with Al–CH₃, with zero-point terms added, r²SCAN+rVV10 was off by 0.27 eV on average (31% of their mean size), and too low in 2. On the same structures the error was 0.26 eV (30%) in HSE06-D3(BJ), 0.28 eV (33%) in rev-vdW-DF2, 0.48 eV (56%) in RPBE. Of 5 differences over 0.3 eV between those cases, r²SCAN+rVV10 had the right sign in 3, and was off by 0.45 eV (55%) on average. One reference was measured in supercritical CO₂, and one is our slope through two measured rates. No barrier of a metal precursor, or on a nitride, was checked. As a rough test of energies, one molecule's ligand exchanges in r²SCAN+rVV10 released this share of a whole cycle's measured heat, which includes the film's condensation: 72% for Al₂O₃. These checks, and any counts of repeated searches, are from calculations in our DFT code, another code. On our DFT code's structures for 81 cases, VASP's barriers and energies differed from that code's by a mean 0.016 eV in r²SCAN+rVV10 (1.4% of their mean size), by 0.009 eV or less in HSE06-D3(BJ) and RPBE (under 1%), and by 0.031 eV in rev-vdW-DF2 (3%). In the 38 quickest of 64 cases that were repeated whole, r²SCAN+rVV10's values differed by a median 0.013 eV (1%). But three of those searches ended with another path or site, and had values up to fourfold, or 1.5 eV, apart. RPBE has no dispersion term, so can put a state that dispersion binds, as it does a large adsorbed molecule, far too high. The methods' agreement is therefore also counted without it."}, {"for": ["OMe (monomer)"], "about": "Plane-wave PAW DFT on slabs in VASP 6.6.1, with no zero-point terms. A learned potential proposed the structures, r²SCAN+rVV10 converged them, and any other method is a single point on those. This sort of step missed our check against measurements. Against 4 measured apparent activation energies, of silanes with silica's OH and of water with Al–CH₃, with zero-point terms added, r²SCAN+rVV10 was off by 0.27 eV on average (31% of their mean size), and too low in 2. On the same structures the error was 0.26 eV (30%) in HSE06-D3(BJ), 0.28 eV (33%) in rev-vdW-DF2, 0.48 eV (56%) in RPBE. Of 5 differences over 0.3 eV between those cases, r²SCAN+rVV10 had the right sign in 3, and was off by 0.45 eV (55%) on average. One reference was measured in supercritical CO₂, and one is our slope through two measured rates. No barrier of a metal precursor, or on a nitride, was checked. As a rough test of energies, one molecule's ligand exchanges in r²SCAN+rVV10 released this share of a whole cycle's measured heat, which includes the film's condensation: 72% for Al₂O₃. These checks, and any counts of repeated searches, are from calculations in our DFT code, another code. On our DFT code's structures for 81 cases, VASP's barriers and energies differed from that code's by a mean 0.016 eV in r²SCAN+rVV10 (1.4% of their mean size), by 0.009 eV or less in HSE06-D3(BJ) and RPBE (under 1%), and by 0.031 eV in rev-vdW-DF2 (3%). In the 38 quickest of 64 cases that were repeated whole, r²SCAN+rVV10's values differed by a median 0.013 eV (1%). But three of those searches ended with another path or site, and had values up to fourfold, or 1.5 eV, apart. RPBE has no dispersion term, so can put a state that dispersion binds, as it does a large adsorbed molecule, far too high. The methods' agreement is therefore also counted without it. A value “on a cluster” is a hybrid's on the slab, corrected to the named method on a cluster that is cut from it, and so isn't independent of that hybrid's."}], "members": [{"member": "Cl", "r²SCAN+rVV10": 0.97, "HSE06-D3(BJ)": 0.92, "rev-vdW-DF2": 0.82, "RPBE": 1.37}, {"member": "OMe (monomer)", "note": "Its own record lists a doubt.", "r²SCAN+rVV10": 1.13, "HSE06-D3(BJ)": 1.07, "rev-vdW-DF2": 1.07, "RPBE": 1.02}], "agreement": {"margin": 0.03, "all methods but RPBE": {"on_each_member's_sign": {"agree": 2, "disagree": 0}, "on_each_pair's_order": {"agree": 1, "disagree": 0}}, "all methods": {"on_each_member's_sign": {"agree": 2, "disagree": 0}, "on_each_pair's_order": {"agree": 0, "disagree": 1}}, "HSE06-D3(BJ) against r²SCAN+rVV10": {"on_each_member's_sign": {"agree": 2, "disagree": 0}, "on_each_pair's_order": {"agree": 1, "disagree": 0}, "mean_difference": -0.055, "mean_absolute_difference_as_percent_of_the_mean_size": 5.2, "mean_absolute_difference_in_changes_between_members_as_percent_of_their_mean_size": 6.2}, "rev-vdW-DF2 against r²SCAN+rVV10": {"on_each_member's_sign": {"agree": 2, "disagree": 0}, "on_each_pair's_order": {"agree": 1, "disagree": 0}, "mean_difference": -0.105, "mean_absolute_difference_as_percent_of_the_mean_size": 10.0, "mean_absolute_difference_in_changes_between_members_as_percent_of_their_mean_size": 56.3}, "RPBE against r²SCAN+rVV10": {"on_each_member's_sign": {"agree": 2, "disagree": 0}, "on_each_pair's_order": {"agree": 0, "disagree": 1}, "mean_difference": 0.145, "mean_absolute_difference_as_percent_of_the_mean_size": 24.3, "mean_absolute_difference_in_changes_between_members_as_percent_of_their_mean_size": 318.8}}}, {"quantity": "the saddle's energy from the gas, in eV", "methods_and_checks": [{"for": ["Cl"], "about": "Plane-wave PAW DFT on slabs in VASP 6.6.1, with no zero-point terms. A learned potential proposed the structures, r²SCAN+rVV10 converged them, and any other method is a single point on those. This sort of step missed our check against measurements. Against 4 measured apparent activation energies, of silanes with silica's OH and of water with Al–CH₃, with zero-point terms added, r²SCAN+rVV10 was off by 0.27 eV on average (31% of their mean size), and too low in 2. On the same structures the error was 0.26 eV (30%) in HSE06-D3(BJ), 0.28 eV (33%) in rev-vdW-DF2, 0.48 eV (56%) in RPBE. Of 5 differences over 0.3 eV between those cases, r²SCAN+rVV10 had the right sign in 3, and was off by 0.45 eV (55%) on average. One reference was measured in supercritical CO₂, and one is our slope through two measured rates. No barrier of a metal precursor, or on a nitride, was checked. As a rough test of energies, one molecule's ligand exchanges in r²SCAN+rVV10 released this share of a whole cycle's measured heat, which includes the film's condensation: 72% for Al₂O₃. These checks, and any counts of repeated searches, are from calculations in our DFT code, another code. On our DFT code's structures for 81 cases, VASP's barriers and energies differed from that code's by a mean 0.016 eV in r²SCAN+rVV10 (1.4% of their mean size), by 0.009 eV or less in HSE06-D3(BJ) and RPBE (under 1%), and by 0.031 eV in rev-vdW-DF2 (3%). In the 38 quickest of 64 cases that were repeated whole, r²SCAN+rVV10's values differed by a median 0.013 eV (1%). But three of those searches ended with another path or site, and had values up to fourfold, or 1.5 eV, apart. RPBE has no dispersion term, so can put a state that dispersion binds, as it does a large adsorbed molecule, far too high. The methods' agreement is therefore also counted without it."}, {"for": ["OMe (monomer)"], "about": "Plane-wave PAW DFT on slabs in VASP 6.6.1, with no zero-point terms. A learned potential proposed the structures, r²SCAN+rVV10 converged them, and any other method is a single point on those. This sort of step missed our check against measurements. Against 4 measured apparent activation energies, of silanes with silica's OH and of water with Al–CH₃, with zero-point terms added, r²SCAN+rVV10 was off by 0.27 eV on average (31% of their mean size), and too low in 2. On the same structures the error was 0.26 eV (30%) in HSE06-D3(BJ), 0.28 eV (33%) in rev-vdW-DF2, 0.48 eV (56%) in RPBE. Of 5 differences over 0.3 eV between those cases, r²SCAN+rVV10 had the right sign in 3, and was off by 0.45 eV (55%) on average. One reference was measured in supercritical CO₂, and one is our slope through two measured rates. No barrier of a metal precursor, or on a nitride, was checked. As a rough test of energies, one molecule's ligand exchanges in r²SCAN+rVV10 released this share of a whole cycle's measured heat, which includes the film's condensation: 72% for Al₂O₃. These checks, and any counts of repeated searches, are from calculations in our DFT code, another code. On our DFT code's structures for 81 cases, VASP's barriers and energies differed from that code's by a mean 0.016 eV in r²SCAN+rVV10 (1.4% of their mean size), by 0.009 eV or less in HSE06-D3(BJ) and RPBE (under 1%), and by 0.031 eV in rev-vdW-DF2 (3%). In the 38 quickest of 64 cases that were repeated whole, r²SCAN+rVV10's values differed by a median 0.013 eV (1%). But three of those searches ended with another path or site, and had values up to fourfold, or 1.5 eV, apart. RPBE has no dispersion term, so can put a state that dispersion binds, as it does a large adsorbed molecule, far too high. The methods' agreement is therefore also counted without it. A value “on a cluster” is a hybrid's on the slab, corrected to the named method on a cluster that is cut from it, and so isn't independent of that hybrid's."}], "members": [{"member": "Cl", "r²SCAN+rVV10": 0.17, "HSE06-D3(BJ)": 0.22, "rev-vdW-DF2": 0.26, "RPBE": 1.37}, {"member": "OMe (monomer)", "note": "Its own record lists a doubt.", "r²SCAN+rVV10": -0.8, "HSE06-D3(BJ)": -0.59, "rev-vdW-DF2": -0.57, "RPBE": 1.02, "ωB97M-V on a cluster": -0.68}], "agreement": {"margin": 0.03, "all methods but RPBE and ωB97M-V on a cluster": {"on_each_member's_sign": {"agree": 2, "disagree": 0}, "on_each_pair's_order": {"agree": 1, "disagree": 0}}, "all methods": {"on_each_member's_sign": {"agree": 1, "disagree": 1}, "on_each_pair's_order": {"agree": 1, "disagree": 0}}, "HSE06-D3(BJ) against r²SCAN+rVV10": {"on_each_member's_sign": {"agree": 2, "disagree": 0}, "on_each_pair's_order": {"agree": 1, "disagree": 0}, "mean_difference": 0.13, "mean_absolute_difference_as_percent_of_the_mean_size": 26.8, "mean_absolute_difference_in_changes_between_members_as_percent_of_their_mean_size": 16.5}, "rev-vdW-DF2 against r²SCAN+rVV10": {"on_each_member's_sign": {"agree": 2, "disagree": 0}, "on_each_pair's_order": {"agree": 1, "disagree": 0}, "mean_difference": 0.16, "mean_absolute_difference_as_percent_of_the_mean_size": 33.0, "mean_absolute_difference_in_changes_between_members_as_percent_of_their_mean_size": 14.4}, "RPBE against r²SCAN+rVV10": {"on_each_member's_sign": {"agree": 1, "disagree": 1}, "on_each_pair's_order": {"agree": 1, "disagree": 0}, "mean_difference": 1.51, "mean_absolute_difference_as_percent_of_the_mean_size": 311.3, "mean_absolute_difference_in_changes_between_members_as_percent_of_their_mean_size": 63.9}}}, {"quantity": "the adsorption energy, in eV", "methods_and_checks": [{"for": ["Cl"], "about": "Plane-wave PAW DFT on slabs in VASP 6.6.1, with no zero-point terms. A learned potential proposed the structures, r²SCAN+rVV10 converged them, and any other method is a single point on those. This sort of step missed our check against measurements. Against 4 measured apparent activation energies, of silanes with silica's OH and of water with Al–CH₃, with zero-point terms added, r²SCAN+rVV10 was off by 0.27 eV on average (31% of their mean size), and too low in 2. On the same structures the error was 0.26 eV (30%) in HSE06-D3(BJ), 0.28 eV (33%) in rev-vdW-DF2, 0.48 eV (56%) in RPBE. Of 5 differences over 0.3 eV between those cases, r²SCAN+rVV10 had the right sign in 3, and was off by 0.45 eV (55%) on average. One reference was measured in supercritical CO₂, and one is our slope through two measured rates. No barrier of a metal precursor, or on a nitride, was checked. As a rough test of energies, one molecule's ligand exchanges in r²SCAN+rVV10 released this share of a whole cycle's measured heat, which includes the film's condensation: 72% for Al₂O₃. These checks, and any counts of repeated searches, are from calculations in our DFT code, another code. On our DFT code's structures for 81 cases, VASP's barriers and energies differed from that code's by a mean 0.016 eV in r²SCAN+rVV10 (1.4% of their mean size), by 0.009 eV or less in HSE06-D3(BJ) and RPBE (under 1%), and by 0.031 eV in rev-vdW-DF2 (3%). In the 38 quickest of 64 cases that were repeated whole, r²SCAN+rVV10's values differed by a median 0.013 eV (1%). But three of those searches ended with another path or site, and had values up to fourfold, or 1.5 eV, apart. RPBE has no dispersion term, so can put a state that dispersion binds, as it does a large adsorbed molecule, far too high. The methods' agreement is therefore also counted without it."}, {"for": ["OMe (monomer)"], "about": "Plane-wave PAW DFT on slabs in VASP 6.6.1, with no zero-point terms. A learned potential proposed the structures, r²SCAN+rVV10 converged them, and any other method is a single point on those. This sort of step missed our check against measurements. Against 4 measured apparent activation energies, of silanes with silica's OH and of water with Al–CH₃, with zero-point terms added, r²SCAN+rVV10 was off by 0.27 eV on average (31% of their mean size), and too low in 2. On the same structures the error was 0.26 eV (30%) in HSE06-D3(BJ), 0.28 eV (33%) in rev-vdW-DF2, 0.48 eV (56%) in RPBE. Of 5 differences over 0.3 eV between those cases, r²SCAN+rVV10 had the right sign in 3, and was off by 0.45 eV (55%) on average. One reference was measured in supercritical CO₂, and one is our slope through two measured rates. No barrier of a metal precursor, or on a nitride, was checked. As a rough test of energies, one molecule's ligand exchanges in r²SCAN+rVV10 released this share of a whole cycle's measured heat, which includes the film's condensation: 72% for Al₂O₃. These checks, and any counts of repeated searches, are from calculations in our DFT code, another code. On our DFT code's structures for 81 cases, VASP's barriers and energies differed from that code's by a mean 0.016 eV in r²SCAN+rVV10 (1.4% of their mean size), by 0.009 eV or less in HSE06-D3(BJ) and RPBE (under 1%), and by 0.031 eV in rev-vdW-DF2 (3%). In the 38 quickest of 64 cases that were repeated whole, r²SCAN+rVV10's values differed by a median 0.013 eV (1%). But three of those searches ended with another path or site, and had values up to fourfold, or 1.5 eV, apart. RPBE has no dispersion term, so can put a state that dispersion binds, as it does a large adsorbed molecule, far too high. The methods' agreement is therefore also counted without it. A value “on a cluster” is a hybrid's on the slab, corrected to the named method on a cluster that is cut from it, and so isn't independent of that hybrid's."}], "members": [{"member": "Cl", "r²SCAN+rVV10": -0.71, "HSE06-D3(BJ)": -0.71, "rev-vdW-DF2": -0.52, "RPBE": 0.52}, {"member": "OMe (monomer)", "note": "Its own record lists a doubt.", "r²SCAN+rVV10": -1.57, "HSE06-D3(BJ)": -1.55, "rev-vdW-DF2": -1.41, "RPBE": 0.18}], "agreement": {"margin": 0.03, "all methods but RPBE": {"on_each_member's_sign": {"agree": 2, "disagree": 0}, "on_each_pair's_order": {"agree": 1, "disagree": 0}}, "all methods": {"on_each_member's_sign": {"agree": 0, "disagree": 2}, "on_each_pair's_order": {"agree": 1, "disagree": 0}}, "HSE06-D3(BJ) against r²SCAN+rVV10": {"on_each_member's_sign": {"agree": 2, "disagree": 0}, "on_each_pair's_order": {"agree": 1, "disagree": 0}, "mean_difference": 0.01, "mean_absolute_difference_as_percent_of_the_mean_size": 0.9, "mean_absolute_difference_in_changes_between_members_as_percent_of_their_mean_size": 2.3}, "rev-vdW-DF2 against r²SCAN+rVV10": {"on_each_member's_sign": {"agree": 2, "disagree": 0}, "on_each_pair's_order": {"agree": 1, "disagree": 0}, "mean_difference": 0.175, "mean_absolute_difference_as_percent_of_the_mean_size": 15.4, "mean_absolute_difference_in_changes_between_members_as_percent_of_their_mean_size": 3.5}, "RPBE against r²SCAN+rVV10": {"on_each_member's_sign": {"agree": 0, "disagree": 2}, "on_each_pair's_order": {"agree": 1, "disagree": 0}, "mean_difference": 1.49, "mean_absolute_difference_as_percent_of_the_mean_size": 130.7, "mean_absolute_difference_in_changes_between_members_as_percent_of_their_mean_size": 60.5}}}, {"quantity": "the reaction energy, in eV", "methods_and_checks": [{"for": ["Cl"], "about": "Plane-wave PAW DFT on slabs in VASP 6.6.1, with no zero-point terms. A learned potential proposed the structures, r²SCAN+rVV10 converged them, and any other method is a single point on those. This sort of step missed our check against measurements. Against 4 measured apparent activation energies, of silanes with silica's OH and of water with Al–CH₃, with zero-point terms added, r²SCAN+rVV10 was off by 0.27 eV on average (31% of their mean size), and too low in 2. On the same structures the error was 0.26 eV (30%) in HSE06-D3(BJ), 0.28 eV (33%) in rev-vdW-DF2, 0.48 eV (56%) in RPBE. Of 5 differences over 0.3 eV between those cases, r²SCAN+rVV10 had the right sign in 3, and was off by 0.45 eV (55%) on average. One reference was measured in supercritical CO₂, and one is our slope through two measured rates. No barrier of a metal precursor, or on a nitride, was checked. As a rough test of energies, one molecule's ligand exchanges in r²SCAN+rVV10 released this share of a whole cycle's measured heat, which includes the film's condensation: 72% for Al₂O₃. These checks, and any counts of repeated searches, are from calculations in our DFT code, another code. On our DFT code's structures for 81 cases, VASP's barriers and energies differed from that code's by a mean 0.016 eV in r²SCAN+rVV10 (1.4% of their mean size), by 0.009 eV or less in HSE06-D3(BJ) and RPBE (under 1%), and by 0.031 eV in rev-vdW-DF2 (3%). In the 38 quickest of 64 cases that were repeated whole, r²SCAN+rVV10's values differed by a median 0.013 eV (1%). But three of those searches ended with another path or site, and had values up to fourfold, or 1.5 eV, apart. RPBE has no dispersion term, so can put a state that dispersion binds, as it does a large adsorbed molecule, far too high. The methods' agreement is therefore also counted without it."}, {"for": ["OMe (monomer)"], "about": "Plane-wave PAW DFT on slabs in VASP 6.6.1, with no zero-point terms. A learned potential proposed the structures, r²SCAN+rVV10 converged them, and any other method is a single point on those. This sort of step missed our check against measurements. Against 4 measured apparent activation energies, of silanes with silica's OH and of water with Al–CH₃, with zero-point terms added, r²SCAN+rVV10 was off by 0.27 eV on average (31% of their mean size), and too low in 2. On the same structures the error was 0.26 eV (30%) in HSE06-D3(BJ), 0.28 eV (33%) in rev-vdW-DF2, 0.48 eV (56%) in RPBE. Of 5 differences over 0.3 eV between those cases, r²SCAN+rVV10 had the right sign in 3, and was off by 0.45 eV (55%) on average. One reference was measured in supercritical CO₂, and one is our slope through two measured rates. No barrier of a metal precursor, or on a nitride, was checked. As a rough test of energies, one molecule's ligand exchanges in r²SCAN+rVV10 released this share of a whole cycle's measured heat, which includes the film's condensation: 72% for Al₂O₃. These checks, and any counts of repeated searches, are from calculations in our DFT code, another code. On our DFT code's structures for 81 cases, VASP's barriers and energies differed from that code's by a mean 0.016 eV in r²SCAN+rVV10 (1.4% of their mean size), by 0.009 eV or less in HSE06-D3(BJ) and RPBE (under 1%), and by 0.031 eV in rev-vdW-DF2 (3%). In the 38 quickest of 64 cases that were repeated whole, r²SCAN+rVV10's values differed by a median 0.013 eV (1%). But three of those searches ended with another path or site, and had values up to fourfold, or 1.5 eV, apart. RPBE has no dispersion term, so can put a state that dispersion binds, as it does a large adsorbed molecule, far too high. The methods' agreement is therefore also counted without it. A value “on a cluster” is a hybrid's on the slab, corrected to the named method on a cluster that is cut from it, and so isn't independent of that hybrid's."}], "members": [{"member": "Cl", "r²SCAN+rVV10": -0.04, "HSE06-D3(BJ)": -0.11, "rev-vdW-DF2": 0.05, "RPBE": 0.6}, {"member": "OMe (monomer)", "note": "Its own record lists a doubt.", "r²SCAN+rVV10": -0.45, "HSE06-D3(BJ)": -0.47, "rev-vdW-DF2": -0.34, "RPBE": 0.37, "ωB97M-V on a cluster": -0.54}], "agreement": {"margin": 0.03, "all methods but RPBE and ωB97M-V on a cluster": {"on_each_member's_sign": {"agree": 1, "disagree": 1}, "on_each_pair's_order": {"agree": 1, "disagree": 0}}, "all methods": {"on_each_member's_sign": {"agree": 0, "disagree": 2}, "on_each_pair's_order": {"agree": 1, "disagree": 0}}, "HSE06-D3(BJ) against r²SCAN+rVV10": {"on_each_member's_sign": {"agree": 2, "disagree": 0}, "on_each_pair's_order": {"agree": 1, "disagree": 0}, "mean_difference": -0.045, "mean_absolute_difference_as_percent_of_the_mean_size": 18.4, "mean_absolute_difference_in_changes_between_members_as_percent_of_their_mean_size": 12.2}, "rev-vdW-DF2 against r²SCAN+rVV10": {"on_each_member's_sign": {"agree": 1, "disagree": 1}, "on_each_pair's_order": {"agree": 1, "disagree": 0}, "mean_difference": 0.1, "mean_absolute_difference_as_percent_of_the_mean_size": 40.8, "mean_absolute_difference_in_changes_between_members_as_percent_of_their_mean_size": 4.9}, "RPBE against r²SCAN+rVV10": {"on_each_member's_sign": {"agree": 0, "disagree": 2}, "on_each_pair's_order": {"agree": 1, "disagree": 0}, "mean_difference": 0.73, "mean_absolute_difference_as_percent_of_the_mean_size": 298.0, "mean_absolute_difference_in_changes_between_members_as_percent_of_their_mean_size": 43.9}}}]}